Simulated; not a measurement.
{"formula": "CaBiInBr6", "space_group": "P-31c", "property": "band gap", "method": {"name": "HSE06, without phonons or spin–orbit coupling, but for the values that name the coupling", "program": "dft", "known_error": "In our tests on 56 compounds of Tl, Pb or Bi, HSE06 without spin–orbit coupling missed the measured gap by 0.5 eV on average, and was usually too wide."}, "notes": ["HSE06's band edges were sought on its k-mesh, at points where the ground state's bands lie at or near their edges, and where its own levels pointed to a narrower gap. So a place that symmetry doesn't fix is usually taken from those bands, and is only rough.", "The change that spin–orbit coupling makes to the gap is from HSE06 made self-consistent with it.", "In our tests on 16 gaps under 4 eV, HSE06 with the coupling was 0.2 eV narrower than measured on average, and it can be 1 eV narrower in an ionic crystal.", "Coordinates of k are in the reciprocal axes of the conventional cell."], "values": {"band_gap_eV": 3.04, "gap_type": "indirect", "valence_top_at": "Γ", "conduction_bottom_at": "near k = (0.48, −0.24, 0.26)", "least_direct_gap_eV": 3.11, "least_direct_gap_at": "Γ", "band_gap_with_spin_orbit_eV": 1.98, "gap_type_with_spin_orbit": "direct, or nearly so", "least_direct_gap_with_spin_orbit_eV": 1.98}, "structure": {"cell": {"a": 7.396, "c": 13.689}, "sites": [["Ca", "2c", "1/3", "2/3", 0.25], ["Bi", "2d", "2/3", "1/3", 0.25], ["In", "2b", 0, 0, 0], ["Br", "12i", 0.0019, 0.3664, 0.629]], "relaxed_in": "r²SCAN+rVV10", "starting_structure": "a calculated one from the Alexandria database"}, "ground_state": {"method": "r²SCAN+rVV10", "program": "dft", "energy_above_hull_meV_per_atom": 57, "band_gap_eV": 2.63, "band_gap_with_spin_orbit_eV": 1.61, "magnetic_order": "none"}, "run_times": {"this_property": ["HSE06 single point with band energies (18 atoms, 18 k-points, bands at 4 k-points): 40 s on 32 vCPUs (Intel Xeon).", "HSE06 single point with band energies (18 atoms, 12 k-points, bands at 1 k-point): 26 s on 16 vCPUs (Intel Xeon).", "HSE06+SOC single point with band energies (18 atoms, 12 k-points, bands at 1 k-point): 3.3 min on 32 vCPUs (Intel Xeon).", "Together these used 2.2 vCPU-hours."]}}